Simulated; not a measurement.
{"formula": "CrWMoO6", "space_group": "P-31c", "property": "band gap and magnetic moments under pressure", "method": {"name": "r²SCAN+U (U = 1 eV on Cr, 3 eV on W and 2.7 eV on Mo), from cells of slightly less and more volume with the shape and atoms relaxed, at 0 K", "program": "dft", "known_error": "In our tests of r²SCAN on nine mostly stiff crystals without moments, the gap's dE/d ln V was on average 1.0 eV from the measured one and its dE/dP 7 meV per GPa, though a soft crystal's error per GPa can be many times that, and those tests say nothing of a magnet's slopes."}, "notes": ["The slopes leave out spin–orbit coupling, which can change them.", "The remaining notes are on the crystal's structure and ground state.", "The gap in r²SCAN+U may be too narrow, but a U on Mo or W can also open a gap in a crystal that is really a metal.", "r²SCAN+U can choose the wrong magnetic order, or give one to a crystal that really has none."], "caution": "The crystal's structure or ground state is in some doubt; see the notes after the results.", "values": {"gap_slope_with_pressure_meV_per_GPa": -19.6, "gap_slope_with_log_volume_eV": 3.75, "least_direct_gap_slope_with_log_volume_eV": 3.55, "log_moment_slope_with_log_volume": 0.11, "hydrostatic_bulk_modulus_GPa": 191}, "structure": {"cell": {"a": 5.044, "c": 9.071}, "sites": [["Cr", "2c", "1/3", "2/3", 0.25], ["W", "2d", "2/3", "1/3", 0.25], ["Mo", "2b", 0, 0, 0], ["O", "12i", 0.0099, 0.3532, 0.6341]], "relaxed_in": "r²SCAN+U (U = 1 eV on Cr, 3 eV on W and 2.7 eV on Mo)", "starting_structure": "a calculated one from the Alexandria database"}, "ground_state": {"method": "r²SCAN+U", "program": "dft", "energy_above_hull_meV_per_atom": 20, "band_gap_eV": 1.88, "band_gap_with_spin_orbit_eV": 1.81, "magnetic_order": "ferromagnetic"}, "notes_on_the_results": {"notes": ["With 2% less and more volume (steps of 0.02 in ln V), and the shape and atoms relaxed, in the same magnetic order, the pressure changes by +4.00 and −3.66 GPa, which is a bulk modulus of 191 GPa. Each 1% of volume changes a by 0.21% and c by 0.58%.", "The r²SCAN+U gap changes by −75 meV when squeezed and by +75 meV when stretched, so dE/d ln V is 3.75 eV and dE/dP is −19.6 meV per GPa.", "The least direct gap changes by −71 meV when squeezed and by +71 meV when stretched, so its dE/d ln V is 3.55 eV and its dE/dP is −18.6 meV per GPa.", "The integral of the spin density's size, which is 0.69 μB per atom, changes by −0.21% when squeezed and by +0.22% when stretched, so d ln m/d ln V is 0.11. The net moment doesn't change.", "The remaining notes are on the crystal's structure and ground state.", "The gap depends on the magnetic order: on the k-points of the final runs in r²SCAN+U, an order with opposed spins at +6.1 meV per Cr or Mo atom has a gap about 0.3 eV wider than the given order's."]}, "run_times": {"this_property": ["r²SCAN+U relaxation in a fixed cell, 5 runs (18 atoms, 256 k-points, spin-polarised): from 14 s (1 step) to 25 s (4 steps) on 16 vCPUs (AMD EPYC), summing to 96 s.", "r²SCAN+U single point with band energies, 3 runs (18 atoms, 256 k-points, bands at 26 k-points, spin-polarised): 13 to 18 s each on 16 vCPUs (AMD EPYC), summing to 49 s.", "Together these used 39 vCPU-minutes."]}}